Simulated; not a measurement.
{"formula": "C4H6N8O4", "space_group": "Fdd2", "property": "refractive index and optical absorption", "method": {"name": "r²SCAN+rVV10 by independent particles, moved to HSE06's gap, without excitons, local fields, phonons or spin–orbit coupling", "program": "dft", "known_error": "In our tests on three crystals of molecules or rare-gas atoms the refractive index was 6 to 9% too high, partly because their relaxed cells are denser than the measured ones."}, "notes": ["Local fields, which are strong in a molecule or a molecular ion, would lower the index most along its bonds, and can halve the birefringence, though they hardly changed a carbonate's.", "The onsets rest on HSE06's gap, which is too narrow in such crystals, and leave out excitons, which lower a real edge and so take back much of that error, or reverse it. In our two tests, that gap lay 0.3 and 0.4 eV above the measured edge of absorption.", "Coordinates of k are in the reciprocal axes of the conventional cell.", "The remaining notes are on the crystal's structure and ground state.", "In a crystal of molecules, the gap in r²SCAN+rVV10 was typically 35 to 45% narrower than by G₀W₀ in our tests."], "structure": {"cell": {"a": 14.369, "b": 27.378, "c": 4.009}, "sites": [["C", "16b", 0.0228, 0.0258, 0], ["C", "16b", 0.116, 0.4708, 0.7828], ["H", "16b", 0.0435, 0.4064, 0.6587], ["H", "16b", 0.0431, 0.0404, 0.7586], ["H", "16b", 0.0945, 0.2935, 0.493], ["O", "16b", 0.0136, 0.344, 0.5225], ["O", "16b", 0.0968, 0.1286, 0.7028], ["N", "16b", 0.0479, 0.4436, 0.6515], ["N", "16b", 0.0501, 0.1629, 0.8133], ["N", "16b", 0.0612, 0.2096, 0.7269], ["N", "16b", 0.1033, 0.0183, 0.2123]], "relaxed_in": "r²SCAN+rVV10", "starting_structure": "a measured one from the Crystallography Open Database"}, "values": {"refractive_index_at_long_wavelengths": 1.79, "electronic_permittivity": 3.2, "refractive_index_at_589_nm": 1.84, "refractive_index_at_589_nm_by_polarisation": {"along a": 1.83, "along b": 1.97, "along c": 1.7}, "birefringence_at_long_wavelengths": 0.238, "birefringence_at_589_nm": 0.27, "abbe_number": 23, "onset_of_direct_absorption_at_1_per_μm_eV": 4.58, "onset_above_band_gap_eV": 0.05, "onset_of_direct_absorption_at_10_per_μm_eV": 4.61, "direct_absorption_at_589_nm_per_μm": 0, "efficiency_of_an_ideal_solar_cell_0.5_μm_thick_by_direct_absorption_percent": 0.0}, "ground_state": {"method": "r²SCAN+rVV10", "program": "dft", "energy_above_hull_meV_per_atom": 432, "magnetic_order": "none"}, "notes_on_the_results": {"notes": ["Every transition is moved up by 1.09 eV, which makes the least direct gap 4.58 eV, as in HSE06. The band gap in HSE06 is 4.53 eV, and without phonons nothing is absorbed between the two.", "The transition across r²SCAN+rVV10's least direct gap, at the zone-boundary point k = (0.5, 0.5, 0.5), is weak: its Kane energy 2|p|²/m is 0.55 eV, as a mean over polarisations (0.11 along a, 1.5 along b and 0.00 along c). That is summed over the 2 transitions within about 0.03 eV of the lowest. The first transition at that point whose mean Kane energy is 1 eV or more lies 0.47 eV higher. But absorption is strong just above that gap, so the transition across the least direct gap doesn't describe the edge.", "Some polarisation reaches 1 per μm at 4.58 eV, and at 4.73 eV all of them do, a spread of 0.14 eV. By axis, it is first reached at 4.58 eV along a, 4.58 eV along b and 4.73 eV along c.", "Up to 12 eV, the mean ε₂, smoothed by 0.1 eV, has 5 peaks, of which the lowest in energy and the most prominent are 5.6 at 5.3 eV, 2.4 at 6.4 eV, 2.0 at 8.2 eV and 1.3 at 9.9 eV.", "The remaining notes are on the crystal's structure and ground state.", "Its volume ends 5% smaller than in the measured structure from which it began. The calculation leaves out thermal and zero-point expansion."]}, "run_times": {"this_property": ["HSE06 single point with band energies (44 atoms, 24 k-points, bands at 1 k-point): 32 s on 16 vCPUs (AMD EPYC).", "r²SCAN+rVV10 single point with independent-particle optics (44 atoms, 81 k-points, 187 bands, k·p interpolation between the k-points): 49 s on 16 vCPUs (AMD EPYC).", "r²SCAN+rVV10 single point with independent-particle optics (44 atoms, 81 k-points, 1 k-point for the optics, 60 empty bands): 35 s on 16 vCPUs (AMD EPYC).", "Together these used 31 vCPU-minutes."]}}